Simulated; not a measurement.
{"material": "amorphous Al₈₁Si₁₉ oxide", "nominal_atomic_percent": {"Al": 31.21, "O": 61.46, "Si": 7.32}, "how_its_cells_were_made": "The learned potential PET-MAD-S 1.6 cooled 6 melts of about 102 atoms (starting temperature 3100 to 3400 K) at 69 to 76 K/ps, with its pressure corrected to DFT's, to 45% of their starting temperature, and then to 300 K in a few ps. VASP, in r²SCAN+rVV10 without spin, then relaxed each glass's atoms and volume at 0 K. Springs kept the hot anions from pairing. So fast a quench leaves more disorder than a real glass has, and the composition may really crystallise or unmix.", "cell": "Number 2 of 6. One cell's values scatter about the glass's.", "atoms_in_the_cell": {"Al": 32, "O": 64, "Si": 8}, "structure": {"method": "A learned potential's quench, last relaxed in r²SCAN+rVV10 by our DFT code.", "cubic_cell_side_angstrom": 10.526, "positions_angstrom": {"Al": [[9.04, 8.61, 5.07], [6.3, 9.63, 0.16], [5.5, 5.58, 3.84], [9.93, 9.48, 1.88], [4.38, 3.77, 9.84], [5.32, 10.47, 2.46], [5.76, 1.46, 7.61], [1.16, 2.82, 9.93], [3.05, 3.46, 4.77], [9.07, 0.69, 10.11], [2.07, 4.82, 6.69], [7.03, 4.6, 8.78], [2.34, 8.34, 9.03], [7.87, 0.0, 7.38], [4.25, 4.06, 2.03], [8.34, 7.44, 7.4], [5.36, 8.71, 7.95], [10.3, 1.57, 7.58], [8.55, 2.61, 5.85], [7.54, 4.95, 2.01], [6.08, 7.88, 5.34], [7.28, 7.72, 2.67], [1.61, 9.22, 4.08], [10.05, 0.91, 4.21], [2.79, 2.01, 7.71], [5.94, 1.7, 0.28], [5.59, 6.75, 0.08], [10.2, 6.53, 1.72], [1.8, 5.99, 3.55], [9.12, 5.67, 4.58], [3.88, 7.55, 2.79], [9.24, 3.63, 0.38]], "O": [[5.63, 6.08, 5.53], [4.05, 7.12, 1.01], [1.25, 1.53, 8.46], [4.72, 3.86, 5.12], [9.18, 0.49, 2.39], [6.24, 10.3, 8.07], [5.85, 8.25, 9.71], [3.1, 3.0, 3.06], [6.58, 7.66, 7.11], [2.33, 3.0, 6.34], [5.55, 5.26, 9.61], [3.75, 5.6, 3.12], [10.52, 6.05, 3.52], [5.46, 7.42, 3.55], [5.91, 4.41, 2.61], [0.86, 1.76, 3.47], [3.67, 8.71, 8.04], [7.67, 5.98, 3.53], [9.85, 9.74, 0.13], [2.4, 7.65, 3.9], [10.52, 4.24, 9.59], [0.56, 5.29, 7.3], [2.04, 4.92, 4.92], [7.71, 3.59, 10.01], [2.86, 3.15, 9.1], [6.22, 4.13, 7.28], [6.51, 1.34, 2.22], [10.5, 7.33, 0.2], [4.99, 9.17, 5.89], [8.78, 4.15, 5.21], [2.55, 10.22, 5.13], [4.86, 2.94, 0.82], [9.16, 0.55, 8.4], [9.17, 5.19, 1.25], [8.35, 3.1, 1.98], [7.45, 8.53, 4.35], [1.18, 9.5, 2.3], [2.51, 0.99, 1.47], [8.34, 1.68, 4.25], [6.53, 9.17, 1.86], [0.69, 8.65, 8.52], [8.61, 9.23, 6.6], [9.44, 3.15, 7.54], [1.61, 6.23, 1.72], [2.43, 9.3, 10.5], [10.03, 1.39, 5.9], [4.87, 0.51, 4.11], [7.36, 0.56, 10.4], [5.39, 2.31, 9.07], [3.72, 9.35, 2.41], [1.34, 3.22, 1.14], [10.04, 2.04, 10.51], [7.28, 1.58, 6.7], [3.71, 5.2, 7.2], [6.84, 6.53, 1.27], [8.65, 8.13, 8.97], [4.98, 0.21, 0.62], [9.16, 6.98, 5.79], [10.38, 9.6, 4.42], [3.42, 4.76, 0.56], [2.4, 6.64, 9.55], [8.5, 5.55, 8.15], [4.16, 1.09, 6.77], [9.13, 7.99, 2.34]], "Si": [[2.71, 6.21, 0.5], [4.13, 10.46, 5.41], [2.54, 9.91, 1.39], [10.09, 8.39, 9.63], [5.07, 4.82, 6.42], [1.83, 2.22, 2.28], [9.89, 4.62, 8.12], [8.0, 1.68, 2.67]]}}, "density": {"method": "The volume that VASP's r²SCAN+rVV10 gave after the learned potential's quench.", "known_error": "It was 4% from the measured density (root mean square) in 45 oxide glasses and dense films.", "g_per_cm3": 3.01}, "thermal_conductivity": {"method": "Calculated by the harmonic theory of Allen and Feldman, in r²SCAN+rVV10 without spin, by our plane-wave PAW DFT code. That relaxed the cell's atoms again at its volume, to 0.003 eV/Å, and found its force constants by perturbation theory, at 500 eV and Γ. They were interpolated to 4×4×4 wavevectors, with the long-ranged forces of the Born charges. A mode's diffusivity sums its couplings to the others by the heat flux, and we gave that sum's delta function a Gaussian's standard deviation of 1.5 meV, which is four spacings of the lower half of the modes. The modes have Bose–Einstein statistics, and the structure is frozen at every temperature. Anharmonicity, the long free paths of sound waves, any electrons' heat and a film's interfaces are left out.", "known_error": "It usually reads low, and it failed its check on films. For about 55 bulk oxide glasses at room temperature, it gave a median 0.8 of the measured value, and 0.65 to 1.1 for eight in ten. About a quarter of those were measured as diffusivities, which we multiplied by our own heat capacities. For 19 oxide and nitride films the median was 0.8 too, but that range was 0.5 to 1.6, and it predicted the changes between one laboratory's films no better than assuming none. In–Zn and In–Ga–Zn oxides read 0.45 to 0.75, and no oxide of Hf or Zr could be checked. Other temperatures are nearly unchecked, and the cold values can be much lower still, as Si₃N₄'s was at 100 K.", "at_300_k_w_per_m_k": 1.32, "along_x_y_and_z_at_300_k_w_per_m_k": [1.34, 1.19, 1.43], "by_temperature_w_per_m_k": {"100 K": 0.511, "150 K": 0.806, "200 K": 1.03, "250 K": 1.2, "300 K": 1.32, "400 K": 1.48, "500 K": 1.57, "600 K": 1.63}}, "dielectric_response": {"method": "Perturbation theory in r²SCAN+rVV10 by our DFT code, on a shifted 2×2×2 mesh, with the ions' part from the harmonic modes at Γ. One soft mode can dominate that part in a cell.", "known_error": "These weren't themselves checked against measurements. In 356 oxide cells both constants were a median 2% above those of a method in VASP, whose static constant erred by about 25% against measured oxides. That one was 1.6 to 1.8 times too high for five of nine films with much La or Zr, and only 0.4 to 0.6 of the four highest measured constants, those of Nb₂O₅, SrTa₂O₆, LaLuO₃ and a bismuth borate.", "electronic_dielectric_constant": 2.7, "static_dielectric_constant": 8.56, "mean_born_charges_e": {"Al": 2.78, "O": -1.78, "Si": 3.14}}, "run_times": ["r²SCAN+rVV10 relaxation, perturbation theory with a field and Allen–Feldman sums in our DFT code (104 atoms): 336 s on 16 vCPUs (AMD EPYC)."]}